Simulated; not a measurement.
{"material": "anatase TiO₂ with 1 La for Ti and 1 Ta for Ti in 16 formula units, in the lowest arrangement found, stress-free", "wanted": "its permittivity, soft modes and gap, as a capacitor's dielectric", "series": ["anatase TiO₂ with 1 M for Ti and 1 Ta for Ti in 16 formula units, in the lowest arrangement found, stress-free: M changes", "anatase TiO₂ with 1 La for Ti in 16 formula units, made neutral, in the lowest arrangement found, stress-free: what makes it neutral changes", "anatase TiO₂ with 1 La for Ti and 1 M for Ti in 16 formula units, in the lowest arrangement found, stress-free: M changes", "anatase TiO₂ with n times 1 La for Ti and 1 Ta for Ti, in the lowest arrangement found, stress-free: the share changes"], "method": "Plane-wave PAW DFT in VASP 6.6.1 (a patched build, r10), at 0 K and without spin, in a neutral periodic cell, Ti₁₄LaTaO₃₂. It has a cutoff of 600 eV, mostly the GW potentials, a correction for Pulay stress, and 4 k-points, moved a quarter of a step off Γ. The learned potential PET-MAD relaxed all 5 distinct arrangements of the added and missing atoms. It then searched for distortions from 184 shaken starts, and PBEsol relaxed its lowest 6 minima and went on from the lowest. The arrangements had two searches, of which the second and longer favoured symmetric ones, and replaced the first only if PBEsol put it 3 meV per formula unit lower. Each functional relaxed the atoms and the lattice itself, and went on downhill wherever a vibration at Γ was unstable, alone or with a strain, whose stiffness was taken from the learned potential. So only distortions with this cell's period were tried. Force constants are by central differences: along all 141 directions in PBEsol, and along the soft and polar ones (21 in r²SCAN+rVV10 and 22 in the LDA) in the others, with PBEsol's between the rest. Optical permittivities and Born charges are by perturbation theory, which VASP doesn't have for meta-GGAs. So each permittivity that is labelled r²SCAN+rVV10 has that functional's structure and forces, but PBEsol's optical part and Born charges on that structure. For fields of 1 MV/cm, the atoms are relaxed at fixed strain under the field's forces on their zero-field Born charges, with the symmetry that the field leaves. Gaps are on a finer mesh through Γ. A hybrid's is for the r²SCAN+rVV10 structure, as PBEsol's gap there plus the hybrid's change from it on a coarse mesh. The dielectric-dependent hybrid is PBE0 with its share of exact exchange set to 1 over PBEsol's mean optical permittivity there.", "definitions": "Permittivities are relative and at fixed strain, for one domain with classical ions at 0 K, and have no part from moving walls, hopping defects or carriers. a, b and c are the conventional axes of the ideal anatase structure, as this cell deforms them. Where it shears them, values along a, b and c are along the three perpendicular directions that lie nearest to them. A mean is a third of the trace. A numerical range is for every force constant being 0.1 eV/Å² stiffer or softer, and a permittivity is given as over a value where a direction that carries a dipole is too flat to resolve. The permittivity between two fields is the change in electric displacement over the change in field, each applied to the relaxed cell. An axis's soft mode is the lowest transverse vibration that gives at least a tenth of the ions' permittivity along it, or else the one that gives most. Where several give about a tenth, a slight change in the forces can change which that is. A negative frequency is an imaginary one. A polar distortion is one that allows a polarisation which the ions on their ideal sites wouldn't, and may be only a dopant's off-centring. Shifts are from the nearest ideal sites, less the anions' mean shift. Their polarisation has no part from the electrons, and includes that of the atoms that move around a dopant or vacancy, which isn't ferroelectricity. Space groups hold within 0.012 Å, and coordinations are Hoppe's effective ones. A cell's framework is the bonds of the cations on Ti's sites, up to 1.3 times each one's mean length. The cell counts as its phase while it keeps most of the ideal framework's bonds, gains few others, and keeps roughly its shape, so it may be tilted, distorted, or rebuilt around a dopant.", "known_errors": ["Against measurements, where the first method is judged by marks that were set beforehand. In these checks alone, a cell with any polar distortion counts as having a 1/ε of 0, since none of the measured crystals is ferroelectric.", "1/ε of rutile, anatase, SnO₂ and GeO₂ at room temperature, in r²SCAN+rVV10, PBEsol and the LDA: 7 values are off by a mean 27%, 31% and 21%, or with signs −23%, −31% and −19% (mark 20%). That misses.", "1/ε of rutile, titanates and BaZrO₃ under 50 K, in r²SCAN+rVV10, PBEsol and the LDA: 6 values are off by a mean 32%, 49% and 31%, or with signs −27%, −49% and −2.7% (mark 20%). That misses.", "1/ε between undoped oxides or their axes, in r²SCAN+rVV10, PBEsol and the LDA: 20 changes are off by 23%, 24% and 26% of their mean size (mark 50%); the sign is right in 20, 20 and 20 of 20 (mark 80%). That passes. Scored again afterwards, with each polar cell's own permittivity: 20 changes are off by 24%, 26% and 26% of their mean size; the sign is right in 20, 19 and 20 of 20.", "1/ε with doping or alloying, in rutile, perovskites and MgO, where Al in rutile has only a sign, in r²SCAN+rVV10, PBEsol and the LDA: 7 changes are off by 132%, 122% and 136% of their mean size (mark 50%); the sign is right in 8, 5 and 7 of 10 (mark 80%). That misses. Scored again afterwards, with each polar cell's own permittivity: 7 changes are off by 62%, 72% and 63% of their mean size; the sign is right in 8, 6 and 7 of 10.", "SrTiO₃'s permittivity between ±1 MV/cm at room temperature, from a fit that is probably extrapolated, and which of two directions in rutile a field lowers more, in r²SCAN+rVV10, PBEsol and the LDA: 1 value is off by 39%, 54% and 17%, or with signs 39%, 54% and 17% (mark 30%); the sign is right in 1, 1 and 1 of 1 (mark 100%). That misses.", "Undoped oxides' soft modes at room temperature, in r²SCAN+rVV10, PBEsol and the LDA: 11 values are off by a mean 17%, 27% and 15%, or with signs −14%, −27% and −9% (mark 15%). That misses.", "Undoped oxides' lattice constants at room temperature, in r²SCAN+rVV10, PBEsol and the LDA: 12 values are off by a mean 0.2%, 0.3% and 1.2%, or with signs −0.2%, −0.3% and −1.2% (mark 0.5%). That passes.", "Undoped oxides' optical permittivity, which for the first method is PBEsol's on its structure, in r²SCAN+rVV10, PBEsol and the LDA: 7 values are off by a mean 15%, 16% and 15%, or with signs 15%, 16% and 15% (mark 10%). That misses.", "Undoped oxides' gaps, mostly optical ones, in HSE06, the dielectric-dependent hybrid, r²SCAN+rVV10, PBEsol and the LDA: 18 values are off by a mean 8%, 6%, 29%, 42% and 40%, or with signs −2.6%, 3.0%, −29%, −42% and −40% (mark 10%); 11 changes are off by 38%, 20%, 38%, 48% and 43% of their mean size (mark 50%); the sign is right in 10, 11, 10, 9 and 10 of 11 (mark 80%). That passes.", "A ferroelectric cell's permittivity is that of one frozen domain. So a dopant or strain that makes it more polar can lower it here, and yet raise it at room temperature, by bringing the Curie point nearer. No such permittivity has a check against measurements.", "A finer k-mesh moved a soft mode's force constant by up to 0.1 eV/Å² in rutile, anatase and SrTiO₃, which is about 3% of a permittivity of 100, and 30% of one of 1,000. Equivalent axes can differ by as much. Four cases were repeated whole on finer meshes, which moved their gaps by under 1%.", "In the first 63 repeats in Quantum ESPRESSO, with other potentials, PBEsol's 1/ε differed by a median 3%. Soft crystals differed more: KTaO₃'s permittivity was about 330 here and 2,500 there, and BaO's 109 and 75.", "A doped cell is one arrangement, and not an average over them. So the arrangement, and the cell's shape, can decide the sign of a change, and of a trend with the share.", "The learned potential slightly favours polar forms. Of the first 135 cells that were searched again from another seed, two ended lower, by 1 and 4 meV per formula unit. "], "doubts": ["Some of these results are doubtful; see the notes after them."], "static_permittivity_along_a_b_c": {"r²SCAN+rVV10": [40.7, 40.7, 22.3], "PBEsol": [43.5, 43.5, 23.4], "LDA": [38.3, 38.3, 22.0]}, "mean_static_permittivity": {"r²SCAN+rVV10": 34.5, "PBEsol": 36.8, "LDA": 32.9}, "principal_static_permittivities": {"r²SCAN+rVV10": [21.9, 40.0, 41.7], "PBEsol": [23.0, 42.9, 44.6], "LDA": [21.7, 37.9, 39.1]}, "optical_permittivity_along_a_b_c": {"PBEsol on the r²SCAN+rVV10 structure": [6.23, 6.23, 5.62], "PBEsol": [6.23, 6.23, 5.63], "LDA": [6.33, 6.33, 5.66]}, "along b (the most polarisable axis in PBEsol)": {"static_permittivity's_numerical_range": {"r²SCAN+rVV10": [40.0, 41.4], "PBEsol": [42.8, 44.4], "LDA": [37.8, 38.9]}, "permittivity_between_fields_of_±1_MV_per_cm": {"r²SCAN+rVV10": 40.6, "PBEsol": 43.3, "LDA": 38.3}, "polarisation_gained_in_each_field_uC_per_cm2": {"r²SCAN+rVV10": [3.46, 3.55], "PBEsol": [3.71, 3.78], "LDA": [3.3, 3.3]}, "energy_stored_in_each_field_J_per_cm3": {"r²SCAN+rVV10": [1.73, 1.77], "PBEsol": [1.84, 1.89], "LDA": [1.65, 1.65]}}, "soft_mode_along_a_b_c_per_cm": {"r²SCAN+rVV10": [249, 249, 324], "PBEsol": [242, 242, 313], "LDA": [248, 248, 329]}, "its_share_of_the_ions'_permittivity": {"r²SCAN+rVV10": [0.15, 0.15, 0.19], "PBEsol": [0.14, 0.14, 0.11], "LDA": [0.13, 0.13, 0.19]}, "the_cell's_lowest_and_highest_optical_vibration_per_cm": {"PBEsol": [56, 897]}, "gap_eV": {"r²SCAN+rVV10": 2.35, "PBEsol": 1.97, "LDA": 1.91, "HSE06": 3.48, "dielectric-dependent hybrid": 3.46}, "dielectric-dependent_hybrid's_share_of_exact_exchange": 0.166, "space_group": {"r²SCAN+rVV10": "C2, with a polar distortion", "PBEsol": "C2, with a polar distortion", "LDA": "C2, with a polar distortion"}, "a_b_c_A": {"r²SCAN+rVV10": [3.796, 3.796, 10.029], "PBEsol": [3.792, 3.792, 10.04], "LDA": [3.761, 3.761, 9.961]}, "angles_deg": {"r²SCAN+rVV10": [89.8, 90.2, 90.0], "PBEsol": [89.8, 90.2, 90.0], "LDA": [89.8, 90.2, 90.0]}, "volume_per_formula_unit_A3": {"r²SCAN+rVV10": 36.13, "PBEsol": 36.1, "LDA": 35.22}, "mean_polar_shift_of_Ti_along_a_b_c_A": {"r²SCAN+rVV10": [-0.013, -0.013, 0.0], "PBEsol": [-0.014, -0.014, 0.0], "LDA": [-0.012, -0.012, 0.0]}, "polarisation_of_the_ions'_shifts_by_formal_charges_uC_per_cm2": {"r²SCAN+rVV10": 3.4, "PBEsol": 3.4, "LDA": 3.2}, "what_explains_them_in_r²SCAN+rVV10": {"by_element": {"Ti": {"mean_bond_A": 1.933, "shortest_bond_A": 1.713, "coordination": 5.6, "largest_shift_A": 0.3, "mean_PBEsol_born_charge_along_a_b_c_e": [6.18, 6.18, 5.23]}, "Ta": {"mean_bond_A": 1.981, "shortest_bond_A": 1.95, "coordination": 5.8, "largest_shift_A": 0.0, "mean_PBEsol_born_charge_along_a_b_c_e": [6.75, 6.75, 7.04]}, "La": {"mean_bond_A": 2.341, "shortest_bond_A": 2.324, "coordination": 6.0, "largest_shift_A": 0.06, "mean_PBEsol_born_charge_along_a_b_c_e": [4.4, 4.4, 4.93]}, "O": {"largest_shift_A": 0.67, "mean_PBEsol_born_charge_along_a_b_c_e": [-3.05, -3.05, -2.66]}}, "framework's_bonds": {"ideal": 96, "lost": 2, "new": 0}, "valence_edge": {"over_the_mean_potential_at_the_oxygen_cores_eV": 122.63, "elements'_shares": {"O": 0.96}}, "conduction_edge": {"over_the_mean_potential_at_the_oxygen_cores_eV": 124.97, "elements'_shares": {"Ti": 0.96}}}, "changes": {"from": "anatase TiO₂, stress-free", "1000 over the mean static permittivity": {"r²SCAN+rVV10": 7.9, "PBEsol": 7.9, "LDA": 8.0, "methods_agree_on_the_sign": "yes"}, "the permittivity between fields of ±1 MV/cm along the most polarisable axis": {"r²SCAN+rVV10": -16.7, "PBEsol": -19.3, "LDA": -14.8, "methods_agree_on_the_sign": "yes"}, "the gap, in eV": {"r²SCAN+rVV10": -0.2, "PBEsol": -0.17, "LDA": -0.2, "HSE06": -0.21, "dielectric-dependent hybrid": -0.04, "methods_agree_on_the_sign": "yes"}}, "r²SCAN+rVV10_structure": {"cell_A": [[7.593, -0.001, -0.015], [-0.001, 7.593, 0.015], [-0.021, 0.02, 10.029]], "fractional_positions": {"Ti": "0.0035 0.0061 0.9995; 0.2457 0.2508 0.5148; 0.9865 0.2527 0.2301; 0.2523 0.9990 0.7639; 0.0046 0.5046 0.0000; 0.0007 0.7526 0.2368; 0.2526 0.5007 0.7632; 0.5071 0.0071 0.0000; 0.4708 0.2522 0.2296; 0.7522 0.9708 0.7704; 0.5061 0.5035 0.0005; 0.7508 0.7457 0.4852; 0.4990 0.7523 0.2361; 0.7527 0.4865 0.7699", "Ta": "0.2506 0.7506 0.5000", "La": "0.7453 0.2453 0.5000", "O": "0.9971 0.9976 0.1975; 0.2496 0.2498 0.7086; 0.0375 0.2519 0.4253; 0.2528 0.0010 0.9572; 0.2483 0.9975 0.5529; 0.9987 0.2528 0.0333; 0.2451 0.2503 0.2256; 0.0059 0.9987 0.8023; 0.9996 0.5066 0.1972; 0.2532 0.7501 0.7067; 0.0034 0.7482 0.4459; 0.2529 0.5062 0.9576; 0.2482 0.5034 0.5541; 0.0062 0.7529 0.0424; 0.2501 0.7532 0.2933; 0.0066 0.4996 0.8028; 0.5011 0.9983 0.1981; 0.7527 0.2518 0.7347; 0.4539 0.2523 0.4282; 0.7528 0.0023 0.9676; 0.7523 0.9539 0.5718; 0.5023 0.2528 0.0324; 0.7518 0.2527 0.2653; 0.4983 0.0011 0.8019; 0.4987 0.5059 0.1977; 0.7503 0.7451 0.7744; 0.4975 0.7483 0.4471; 0.7528 0.4987 0.9667; 0.7519 0.5375 0.5747; 0.5010 0.7528 0.0428; 0.7498 0.7496 0.2914; 0.4976 0.4971 0.8025"}}, "notes_on_the_results": {"doubts": ["In r²SCAN+rVV10, PBEsol and the LDA the cell is polar, so its permittivity may be a frozen ferroelectric's, and far from that at room temperature."]}, "run_times": ["a search with the learned potential PET-MAD (48 atoms): 314 s on 16 vCPUs (AMD EPYC).", "a search with the learned potential PET-MAD (48 atoms): 315 s on 32 vCPUs (AMD EPYC).", "PBEsol relaxation in VASP, 7 runs (48 atoms): 342 to 1,083 s each on 32 vCPUs (AMD EPYC, Intel Xeon).", "PBEsol forces on displaced atoms in VASP, 6 runs (48 atoms): 2,049 to 3,084 s each on 32 vCPUs (AMD EPYC).", "r²SCAN+rVV10 relaxation in VASP, 2 runs (48 atoms): 740 to 1,338 s each on 32 vCPUs (AMD EPYC).", "PBEsol permittivity and Born charges by perturbation theory in VASP, 2 runs (48 atoms): 2,439 to 2,744 s each on 32 vCPUs (AMD EPYC, Intel Xeon).", "r²SCAN+rVV10 forces on displaced atoms in VASP, 4 runs (48 atoms): 846 to 2,835 s each on 32 vCPUs (AMD EPYC, Intel Xeon).", "r²SCAN+rVV10 relaxation under constant forces in VASP, 2 runs (48 atoms): 1,281 to 1,547 s each on 32 vCPUs (AMD EPYC, Intel Xeon).", "r²SCAN+rVV10 levels on a fine mesh in VASP (48 atoms): 1,805 s on 32 vCPUs (AMD EPYC).", "PBEsol relaxation under constant forces in VASP, 2 runs (48 atoms): 257 to 377 s each on 32 vCPUs (AMD EPYC).", "PBEsol levels on a fine mesh in VASP, 2 runs (48 atoms): 814 to 1,402 s each on 32 vCPUs (AMD EPYC, Intel Xeon).", "LDA relaxation in VASP (48 atoms): 858 s on 32 vCPUs (Intel Xeon).", "LDA forces on displaced atoms in VASP, 3 runs (48 atoms): 261 to 1,270 s each on 32 vCPUs (AMD EPYC).", "LDA permittivity and Born charges by perturbation theory in VASP (48 atoms): 2,220 s on 32 vCPUs (AMD EPYC).", "LDA relaxation under constant forces in VASP, 2 runs (48 atoms): 375 to 445 s each on 32 vCPUs (AMD EPYC).", "LDA levels on a fine mesh in VASP (48 atoms): 706 s on 32 vCPUs (Intel Xeon).", "HSE06 single point in VASP (48 atoms): 4,910 s on 32 vCPUs (AMD EPYC).", "dielectric-dependent hybrid single point in VASP (48 atoms): 2,480 s on 32 vCPUs (AMD EPYC)."]}